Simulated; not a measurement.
{"formula": "Ra2MnNpO6", "space_group": "Fm-3m", "property": "Bader charges", "method": {"name": "r²SCAN+U (U = 1.7 eV on Mn and 1 eV on Np), with Bader's analysis of the density", "program": "our DFT code", "known_error": "In our tests on over 100 crystals, our DFT code's and VASP's mean charges of an element differed by 0.01 e in the median, and by about 0.3 e at most, in perchlorates, where our DFT code's match a calculation with all the electrons."}, "notes": ["A Bader charge is not an oxidation state: in a salt it's usually smaller, and in an alloy it also counts how the atoms share the space.", "Our own script averages the atoms' charges, and gives any maximum of the density on a bond between two like atoms of a non-metal or metalloid to those atoms.", "The values leave out spin–orbit coupling.", "The remaining notes are on the crystal's structure and ground state.", "Nearly all the compounds of Ra from which the hull is built are copies of like elements' compounds, so a missing competing phase is likelier than usual.", "The ground state's moments on neptunium are the spins alone, without the orbital moments that spin–orbit coupling brings. The real moments on neptunium, and their order, may be quite different, or they may vanish.", "In our tests on oxides, the gap in r²SCAN with a U missed measured ones by 0.5 eV on average, and was about as often too wide as too narrow.", "r²SCAN+U can choose the wrong magnetic order, or give one to a crystal that really has none."], "structure": {"cell": {"a": 8.529}, "sites": [["Ra", "8c", 0.25, 0.25, 0.25], ["Mn", "4a", 0, 0, 0], ["Np", "4b", 0.5, 0.5, 0.5], ["O", "24e", 0.2552, 0, 0]], "relaxed_in": "r²SCAN+U (U = 1.7 eV on Mn and 1 eV on Np)", "starting_structure": "a guess, made by putting other elements into another crystal's structure, with its cell estimated from like compounds, by learned potentials and a fit to DFT's volumes"}, "values": {"mean_charges_e": {"Ra": 1.63, "Mn": 1.6, "Np": 2.69, "O": -1.26}, "mean_basin_volumes_Å3": {"Ra": 25.3, "Mn": 9.5, "Np": 13.6, "O": 13.6}}, "ground_state": {"method": "r²SCAN+U", "program": "our DFT code", "energy_above_hull_meV_per_atom": 0, "magnetic_order": "ferromagnetic"}, "run_times": {"this_property": ["Our DFT code, r²SCAN+U single point with Bader charges (10 atoms, 6×6×6 k-mesh, spin-polarised): 29 s on 4 vCPUs (Intel Xeon)."]}}